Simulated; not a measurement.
{"formula": "NaCr2Se4", "space_group": "P2/m", "property": "magnetic ground state among collinear orders", "method": {"name": "r²SCAN", "program": "dft", "known_error": "On metals of V to Ni other than oxides and halides in our tests, it told rightly whether a magnet has a net moment or is an antiferromagnet in 82 of 96, made strong magnets' net moments 14% too large on average, and gave moments to 13 of 22 that have no magnetic order. Its competing phases and elements may have used any of our builds. Put on one zero, their energies agreed within 0.13 meV per atom in nine of ten, but about one magnetic run in fifty ended in another state."}, "notes": ["The moments are spins alone, and a site's is that within a sphere whose radius is about 0.4 of its atom's shortest bond.", "A label such as Cr1 counts that element's sites, in the structure's order.", "The polarisation is averaged over about 0.1 eV.", "Moments that are too large can reverse the polarisation's sign, as they do in iron.", "In our tests r²SCAN made most magnetic metals' net moments too large, a few by over half. A weak moment can be several times too large, and even a large one may not be real.", "Without a U, r²SCAN can turn an insulating sulfide or selenide with moments into a metal, as r²SCAN did GaV₄S₈ in our tests, though most such metals had no gap in HSE06 either."], "caution": "Some of these results are doubtful; see the notes after them.", "values": {"magnetic_order": "ferromagnetic", "kind_of_order_is_decided_in_this_method": false, "net_moment_μB_per_formula_unit": 5.29, "magnetisation_T": 0.39, "site_moments_μB": {"Cr1": 2.84, "Cr2": 2.82, "Se1": -0.18, "Se2": -0.16}, "spin_polarisation_at_fermi_level_percent": 67, "list_of_orders": [{"order": "parallel spins", "energy_meV_per_magnetic_atom": 0}, {"order": "spins opposed in none of the Cr1–Cr2 pairs at 3.57 Å, none of the Cr1–Cr1 pairs at 3.61 Å and all at 7.18 Å", "energy_meV_per_magnetic_atom": 3.7}, {"order": "spins opposed in half of the Cr1–Cr2 pairs at 3.57 Å, none of the Cr1–Cr1 pairs at 3.61 Å and all at 7.18 Å", "energy_meV_per_magnetic_atom": 32}, {"order": "spins opposed in all of the Cr1–Cr2 pairs at 3.57 Å, none of the Cr1–Cr1 pairs at 3.61 Å and all at 7.18 Å", "energy_meV_per_magnetic_atom": 44}]}, "structure": {"cell": {"a": 6.167, "b": 3.608, "c": 7.181, "beta": 90.39}, "sites": [["Na", "1a", 0, 0, 0], ["Cr", "1c", 0, 0, 0.5], ["Cr", "1h", 0.5, 0.5, 0.5], ["Se", "2m", 0.3373, 0, 0.7012], ["Se", "2n", 0.1644, 0.5, 0.2991]], "relaxed_in": "r²SCAN", "starting_structure": "a calculated one from the Alexandria database"}, "ground_state": {"method": "r²SCAN", "program": "dft", "energy_above_hull_meV_per_atom": 16}, "notes_on_the_results": {"notes": ["By their coarse meshes of k-points, the list's energies can be several meV off.", "The magnetic order is undecided, since the lowest states are too close to rank with confidence. One of them has opposed spins and no net moment, and the values are for another.", "This is the lowest state found from 14 collinear starts. The list's distances and energies, per Cr, are from rougher runs with fewer k-points, on the structure relaxed from parallel spins. With the two compared states relaxed and with the full k-points, the best other state lies 2.6 meV per Cr higher. The list leaves out further states, from +33 up."]}}